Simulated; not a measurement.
{"formula": "Hg3H2As2O8", "space_group": "C2/c", "property": "large polarons", "method": {"name": "r²SCAN+rVV10, by Fröhlich's model and Feynman's solution of it, from the band masses, the Born charges and the vibrations at Γ, with the response to a field in r²SCAN", "program": "dft", "known_error": "In our tests on six simple semiconductors and halides, the electrons' coupling lay within 20% of the value that follows from measurements in five (listed by Devreese, arXiv:cond-mat/0004497) and was half of it in CuCl (whose measured phonon we took from memory), and holes, edges of d or f bands and compounds of Pb, Bi or Po weren't tested."}, "notes": ["Spin–orbit coupling is left out. Where an edge is made of the levels of Hg or As, other than s levels, it can change that carrier's mass severalfold, and the other values change with the mass.", "Masses are in electron masses, at the polar phonons' energy from each band edge, and α is the Fröhlich coupling. The model leaves out short-range forces, which can trap a carrier whatever its α.", "Here k is in the reciprocal vectors of the cell that is given.", "The remaining notes are on the crystal's structure and ground state.", "The gap in r²SCAN+rVV10 is typically 20 to 30% too narrow, by our tests."], "values": {"electron_frohlich_coupling": 2.61, "electron_polaron_binding_meV": 108, "electron_polaron_mass_m_e": 1.2, "hole_frohlich_coupling": 3.56, "hole_polaron_binding_meV": 152, "hole_polaron_mass_m_e": 3.3, "mean_longitudinal_polar_phonon_meV": 41}, "structure": {"cell": {"a": 12.972, "b": 8.022, "c": 9.511, "beta": 126.44}, "sites": [["Hg", "4e", 0, 0.253, 0.25], ["Hg", "8f", 0.0698, 0.3505, 0.9162], ["H", "8f", 0.1476, 0.0389, 0.8282], ["As", "8f", 0.198, 0.0781, 0.6337], ["O", "8f", 0.1046, 0.0154, 0.6983], ["O", "8f", 0.1325, 0.2593, 0.5205], ["O", "8f", 0.1525, 0.3778, 0.1901], ["O", "8f", 0.1991, 0.0733, 0.0137]], "relaxed_in": "r²SCAN+rVV10", "starting_structure": "a calculated one from the Materials Project"}, "ground_state": {"method": "r²SCAN+rVV10", "program": "dft", "energy_above_hull_meV_per_atom": 4, "magnetic_order": "none"}, "notes_on_the_results": {"notes": ["ε∞ is 4.25 and ε₀ is 10.3, and 1/ε∞ − 1/ε₀, as a mean over directions, is 0.141. The longitudinal polar modes that screen most lie between 13 and 113 meV. One mean stands for them only roughly.", "Electrons, at the zone-boundary point k = (0.5, 0.5, −0.5): the conductivity mass is 0.67, and α uses ⟨√m⟩² = 0.76. Summed over the polar modes, α is 2.61, and with a mean phonon of 40 meV the length √(ħ/2mω) is 11.2 Å. The polaron is bound by 108 meV, and its mass is 1.2. By direction and band, the masses run from about 0.35 to 1.7 or more, so one mass stands for them only roughly.", "Holes, at the zone-boundary point k = (1, 0, 0): the conductivity mass is 1.1, and α uses ⟨√m⟩² = 1.4. Summed over the polar modes, α is 3.56, and with a mean phonon of 40 meV the length √(ħ/2mω) is 8.1 Å. The polaron is bound by 152 meV, and its mass is 3.3. With the band's anisotropy, the coupling is taken to add to the polaron's mass as α = 4.35 would in a round band. By direction and band, the masses run from about 0.50 to 3.6 or more, so one mass stands for them only roughly."]}, "run_times": {"this_property": ["r²SCAN+rVV10 finite-difference Γ-point phonons with their ground state (30 atoms, 45 k-points): 17 min on 16 vCPUs (Intel Xeon).", "r²SCAN DFPT permittivity and Born charges with their ground state (30 atoms, 45 k-points, further k-points of its own for the field's response): 63 s on 16 vCPUs (Intel Xeon).", "r²SCAN+rVV10 single point with band energies, 2 runs (30 atoms, 3×3×3 k-mesh): 45 s (bands at 189 k-points) and 55 s (bands at 105 k-points) on 16 vCPUs (Intel Xeon).", "Together these used 5.2 vCPU-hours."]}}